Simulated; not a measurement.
{"formula": "Sc3CuZn2", "space_group": "Cmmm", "property": "magnetic ground state among collinear orders", "method": {"name": "r²SCAN", "program": "dft", "known_error": "On metals with no moment on V to Ni or in an f shell in our tests, it told rightly whether a magnet has a net moment or is an antiferromagnet in 4 of 7, gave moments to 7 of 18 that have no magnetic order, and made weak magnets' moments several times too large. Its competing phases and elements may have used any of our builds. Put on one zero, their energies agreed within 0.13 meV per atom in nine of ten, but about one magnetic run in fifty ended in another state."}, "values": {"magnetic_order": "none", "kind_of_order_is_decided_in_this_method": true, "net_moment_μB_per_formula_unit": 0.0}, "structure": {"cell": {"a": 4.675, "b": 13.994, "c": 3.296}, "sites": [["Sc", "2a", 0, 0, 0], ["Sc", "4i", 0, 0.3382, 0], ["Cu", "2c", 0.5, 0, 0.5], ["Zn", "4j", 0, 0.1704, 0.5]], "relaxed_in": "r²SCAN", "starting_structure": "a calculated one from the Alexandria database"}, "ground_state": {"method": "r²SCAN", "program": "dft", "energy_above_hull_meV_per_atom": 5}, "notes_on_the_results": {"notes": ["No lower state came from starting with parallel or opposed spins."]}}